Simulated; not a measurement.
{"formula": "CaZnSnF6", "space_group": "P312", "property": "elastic stiffness", "method": {"name": "r²SCAN, from the stresses under strains of about 1% with the atoms relaxed, at 0 K", "program": "dft", "known_error": "In our tests of r²SCAN on semiconductors and insulators without moments, the bulk modulus was typically 6% from the measured one (167 crystals), and the shear modulus 4%, mostly too high (57)."}, "notes": ["The constants are the independent ones, in Voigt's notation, with x along a and y in the plane of a and b.", "The first three moduli are a polycrystal's, as Hill's means of Reuss's and Voigt's bounds, and they give the sound speeds and the Debye temperature. The hydrostatic bulk modulus is a single crystal's, in the limit of zero pressure. The minimum conductivity is Cahill's estimate of what vibrations alone would carry in the same solid fully disordered, at high temperature, and isn't the crystal's.", "An elastically stable crystal can still have unstable vibrations.", "The values leave out spin–orbit coupling.", "The remaining notes are on the crystal's structure and ground state.", "The gap of a halide in r²SCAN is typically 25 to 35% too narrow, by our tests."], "caution": "Some of these results are doubtful; see the notes after them.", "values": {"bulk_modulus_GPa": 63.2, "shear_modulus_GPa": 13.8, "young_modulus_GPa": 38.5, "poisson_ratio": 0.4, "elastically_stable": true, "elastic_constants_GPa": {"C11": 87.9, "C12": 71.4, "C13": 54.4, "C33": 61.5, "C44": 29.0, "C15": -6.3}, "density_g_per_cm3": 4.09, "hydrostatic_bulk_modulus_GPa": 59.9, "bulk_modulus_bounds_GPa": [59.9, 66.4], "shear_modulus_bounds_GPa": [10.5, 17.0], "universal_anisotropy_index": 3.2, "bulk_over_shear_modulus": 4.59, "young_moduli_along_x_y_z_GPa": [22.6, 22.6, 24.3], "linear_compressibilities_along_x_y_z_per_TPa": [1.83, 1.83, 13.0], "longitudinal_sound_speed_km_per_s": 4.47, "transverse_sound_speed_km_per_s": 1.84, "mean_sound_speed_km_per_s": 2.08, "debye_temperature_K": 249, "minimum_lattice_thermal_conductivity_W_per_m_K": 0.74}, "structure": {"cell": {"a": 5.631, "c": 5.004}, "sites": [["Ca", "1a", 0, 0, 0], ["Zn", "1c", "1/3", "2/3", 0], ["Sn", "1f", "2/3", "1/3", 0.5], ["F", "6l", 0.0322, 0.3606, 0.2238]], "relaxed_in": "r²SCAN", "starting_structure": "a calculated one from the Alexandria database"}, "ground_state": {"method": "r²SCAN", "program": "dft", "energy_above_hull_meV_per_atom": 111, "magnetic_order": "none"}, "notes_on_the_results": {"notes": ["The crystal is so anisotropic that its polycrystal's shear modulus, and what follows from that, is only a rough guide."]}, "run_times": {"this_property": ["r²SCAN relaxation in a fixed cell for the elastic constants, 4 runs (9 atoms, 150 k-points): from 12 s (5 steps) to 18 s (8 steps) on 16 vCPUs (AMD EPYC), summing to 56 s.", "r²SCAN relaxation in a fixed cell for the elastic constants (9 atoms, 150 k-points, 1 step): 12 s on 4 vCPUs (AMD EPYC).", "Together these used 16 vCPU-minutes."]}}